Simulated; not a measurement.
{"formula": "CaAu8Al4", "space_group": "I4/mmm", "property": "optical response and colour of a metal", "method": {"name": "r²SCAN", "program": "dft", "known_error": "In our tests on 21 metals, its reflectance near 633 nm missed the measured one by 4 percentage points in the median, but by 19 to 28 in copper, TiN and AuAl₂, and in an earlier test by 38 in VN."}, "notes": ["The spectrum is that of independent particles, without local fields or spin–orbit coupling. The free electrons' damping isn't calculated, but taken as 0.1 eV. The transitions between bands are smeared by 0.1 eV, and their lifetimes, which would smooth peaks and dips, are left out.", "A reflectance is a flat surface's at normal incidence, and the colour is that of its mirror reflection in daylight. They and ε are means over polarisations. The film is free-standing and has that mean ε, and the sunlight is AM1.5G. The sphere is far smaller than the wavelength, and a value for a range is a mean over photon energy.", "r²SCAN puts the filled d bands of Au too high, so any transitions from them begin too low, in a true metal by some tenths of an eV.", "The lowest plasmon is taken as the first energy at which ε₁ rises through zero with an ε₂ under 2, or under 5 if that zero is sharp. The strongest peak of energy loss can lie far higher. Over 8 eV ε₁ often grazes zero, so the plasmon can be many eV wide, and another zero could have counted. Its energy hasn't been tested against measurement."], "values": {"unscreened_plasma_energy_of_free_electrons_eV": 5.52, "least_unscreened_plasma_energy_over_polarisations_eV": 5.4, "polarisation_of_plasmon_and_onset": "none, as they are those of the mean ε", "lowest_plasmon_eV": 12.72, "interband_onset_eV": null, "reflectance_percent": {"450 nm": 64, "550 nm": 68, "633 nm": 73, "650 nm": 75}, "permittivity_at_633_nm": {"ε1": -15, "ε2": 14}, "interband_ε2": {"0.5 eV": 143, "0.75 eV": 60, "1 eV": 46, "1.25 eV": 35, "1.5 eV": 24, "2 eV": 13, "3 eV": 7.7, "5 eV": 5.6}, "plasmonic_quality_−ε1/ε2_at_633_nm": 1.1, "colour_CIELAB": {"L*": 86, "a*": 1, "b*": 4, "C*": 4}, "sunlight_absorbed_by_an_opaque_piece_percent": 26, "daylight_through_a_10_nm_film_percent": 29, "width_of_hyperbolic_range_eV": 0.0, "absorption_of_a_small_sphere_in_water_um2_per_um3": {"400 to 700 nm": 19, "700 to 1350 nm": 2.9}, "mean_interband_ε2_from_800_to_2500_nm": 53}, "structure": {"cell": {"a": 9.081, "c": 5.579}, "sites": [["Ca", "2a", 0, 0, 0], ["Au", "8i", 0.3239, 0, 0], ["Au", "8j", 0.2777, 0.5, 0], ["Al", "8f", 0.25, 0.25, 0.25]], "relaxed_in": "r²SCAN", "starting_structure": "a calculated one from the Open Quantum Materials Database"}, "ground_state": {"method": "r²SCAN", "program": "dft", "energy_above_hull_meV_per_atom": 15, "magnetic_order": "none"}, "notes_on_the_results": {"notes": ["The free electrons' plasma energy is 5.52 eV (5.4 across c and 5.7 along c). The mean ε₁ first rises through zero at 7.31 eV, but with an ε₂ of 3.1 that is too damped to count as a plasmon. With such a loss a zero counts only if its width is under a fifth of its energy, and this one's width is 5.19 eV. The lowest zero that is sharp, or has little loss, is the plasmon at 12.72 eV.", "The mean ε₂ of the transitions between bands is already over 1 at 0.3 eV, the lowest energy that is looked at, so no onset is given. A clear window, in which it stays under 1 just above the plasmon, is looked for only where the plasmon lies under 5 eV.", "At 633 nm, by axis, ε is −13 + 15i across c and −20 + 12i along c. Depending on the polarisation, it reflects 70% across c and 81% along c, a contrast of 12 points by the unrounded values.", "The absorption of a small sphere of it in water has no strong, clear peak between 0.5 and 5 eV, but rises to 85 μm² per μm³ by 5 eV. The sphere's plasmon needs ε₁ near −3.5 and a small ε₂.", "From 6.39 eV to 7.35 eV, ε₁ is negative for one polarisation and positive for another. But to count as hyperbolic it has to be larger in size than ε₂ in both, and no such range is 0.05 eV wide. Within that stretch it comes nearest at 6.92 eV, where ε is −0.54 + 3.4i across c and 0.32 + 3.3i along c."]}, "run_times": {"this_property": ["r²SCAN single point with independent-particle optics (13 atoms, 256 k-points, 128-point k-mesh for the optics, 163 bands, k·p interpolation between the k-points): 3.0 min on 4 vCPUs (Intel Xeon)."]}}